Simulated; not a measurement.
{"formula": "KHC3O2", "space_group": "P2_1/c", "property": "Seebeck coefficient against doping and temperature", "of": {"carriers": "electrons"}, "method": {"name": "Boltzmann equation at a constant relaxation time, on r²SCAN's bands with spin–orbit coupling", "program": "The DFT code and BoltzTraP2 26.3.1", "known_error": "In our only tests with gaps over 1 eV in r²SCAN, on three oxides and TiCoSb, whose gaps reach 2.2 eV, it fell short of all 14 measured coefficients, typically by a third. Our checks add no k-points between the lines that a note describes, so a value can occasionally be off by several times what they show, above all where many bands cross near an edge, as in a supercell."}, "notes": ["Each mass is that of one parabolic band with as many electrons and the same conductivity or Seebeck coefficient.", "While one sign of carrier conducts, the coefficient depends on how the relaxation time changes with energy, and not on its length. The second set of values has scattering in proportion to the density of states, which in doped crystals missed measurements by more, nearly always falling short, and sometimes had the wrong sign.", "The highest power factor is sought among the dopings of 10¹⁷ to 10²¹ per cm³ that give the coefficient the carriers' own sign, and leave the Fermi level within 0.5 eV of the gap.", "Doping only moves the Fermi level in the static crystal's bands, which is crude at 10²¹ per cm³. Phonon drag and polarons are left out, and whether the crystal can be so doped or so heated isn't calculated.", "The remaining notes are on the crystal's structure and ground state.", "The gap in r²SCAN is typically 20 to 30% too narrow, by our tests."], "caution": "Some of these results are doubtful; see the notes after them.", "values": {"net_doping_per_cm3": [1e+18, 1e+19, 1e+20, 1e+21], "seebeck_coefficient_microvolt_per_K": {"300 K": [-749, -550, -352, -149], "600 K": [-779, -580, -381, -177], "900 K": [-789, -590, -391, -186]}, "seebeck_coefficient_with_scattering_by_density_of_states_microvolt_per_K": {"300 K": [-734, -536, -337, -136], "600 K": [-771, -573, -374, -171], "900 K": [-785, -586, -388, -183]}, "seebeck_coefficient_by_axis_microvolt_per_K": {"best conducting": {"300 K": [-736, -537, -338, -134], "600 K": [-769, -570, -371, -169], "900 K": [-783, -585, -386, -183]}, "second": {"300 K": [-777, -578, -380, -177], "600 K": [-793, -595, -395, -188], "900 K": [-794, -596, -397, -190]}, "third": {"300 K": [null, null, null, null], "600 K": [null, null, null, null], "900 K": [null, null, null, null]}}, "conductivity_over_relaxation_time_1e18_per_ohm_m_s": {"300 K": [0.0026, 0.026, 0.26, 2.3], "600 K": [0.0015, 0.015, 0.15, 1.3], "900 K": [0.001, 0.01, 0.1, 0.93]}, "conductivity_over_relaxation_time_by_axis_1e18_per_ohm_m_s": {"best conducting": {"300 K": [0.0054, 0.054, 0.53, 4.5], "600 K": [0.0028, 0.028, 0.28, 2.4], "900 K": [0.0019, 0.019, 0.18, 1.6]}, "second": {"300 K": [0.0024, 0.024, 0.24, 2.3], "600 K": [0.0017, 0.017, 0.17, 1.5], "900 K": [0.0012, 0.012, 0.12, 1.1]}, "third": {"300 K": [null, null, null, null], "600 K": [null, null, null, null], "900 K": [null, null, null, null]}}, "undoped_seebeck_coefficient_microvolt_per_K": {"900 K": -379}, "undoped_seebeck_coefficient_with_scattering_by_density_of_states_microvolt_per_K": {"900 K": -435}, "undoped_seebeck_coefficient_by_axis_microvolt_per_K": {"best conducting": {"900 K": -239}, "second": {"900 K": -716}, "third": {"900 K": null}}, "undoped_conductivity_over_relaxation_time_1e18_per_ohm_m_s": {"900 K": 1.8e-05}, "undoped_conductivity_over_relaxation_time_by_axis_1e18_per_ohm_m_s": {"best conducting": {"900 K": 3.2e-05}, "second": {"900 K": 1.9e-05}, "third": {"900 K": null}}, "undoped_carriers_of_each_sign_per_cm3": {"900 K": 1.1e+16}, "fermi_level_above_the_conduction_band_bottom_eV": {"300 K": [-0.18, -0.12, -0.06, 0.01], "600 K": [-0.41, -0.29, -0.17, -0.04], "900 K": [-0.64, -0.46, -0.28, -0.09]}, "conductivity_mass_in_electron_masses": {"300 K": [11, 11, 11, 12], "600 K": [18, 19, 19, 21], "900 K": [27, 27, 27, 30]}, "seebeck_mass_in_electron_masses": {"300 K": [7.2, 7.2, 7.1, 6.1], "600 K": [4.6, 4.5, 4.5, 3.9], "900 K": [3.3, 3.3, 3.2, 2.8]}, "highest_power_factor_over_relaxation_time_1e10_W_per_m_K2_s": {"300 K": 5.5, "600 K": 4.3, "900 K": 3.3}, "doping_at_that_power_factor_per_cm3": {"300 K": 6e+20, "600 K": 8e+20, "900 K": 8e+20}, "seebeck_coefficient_at_that_power_factor_microvolt_per_K": {"300 K": -194, "600 K": -202, "900 K": -204}, "gap_of_these_bands_eV": 2.01}, "structure": {"cell": {"a": 3.93, "b": 11.183, "c": 8.36, "beta": 103.4}, "sites": [["K", "4e", 0.2435, 0.1642, 0.46], ["H", "4e", 0.3204, 0.6546, 0.6852], ["C", "4e", 0.3001, 0.6055, 0.4348], ["C", "4e", 0.4025, 0.5894, 0.6053], ["C", "4e", 0.4057, 0.5103, 0.3226], ["O", "4e", 0.1316, 0.6951, 0.367], ["O", "4e", 0.3172, 0.5278, 0.17]], "relaxed_in": "r²SCAN", "starting_structure": "a measured one from the Crystallography Open Database"}, "ground_state": {"method": "r²SCAN", "program": "dft", "energy_above_hull_meV_per_atom": 223, "magnetic_order": "none"}, "notes_on_the_results": {"notes": ["The electrons are so heavy that they may hop rather than move in bands, which the calculation assumes.", "The bands have a gap of 2.01 eV, against a gap of 2.01 eV without spin–orbit coupling.", "Within 0.3 eV of their bottom, the conduction bands have minima at Γ (one valley) and at the zone-boundary point k = (0, 0.5, 0) (one valley). Here k is in the reciprocal axes of the conventional cell. Valleys with a barrier of under 15 meV between them count as one. Where two bands cross, the interpolation can make the crossing look like a valley.", "The sums count the calculated bands' states within 1.2 eV of the band edges, with BoltzTraP2's limit on the Fermi function's argument (fd._FD_XMAX) set to 60. For the second set, our script finds the mean squared velocity at each energy in bins of 0.005 meV, on up to eight randomly shifted k-meshes.", "BoltzTraP2 interpolated the bands from 154 k-points that symmetry leaves distinct, and misses further points near the edges by about 1 meV. The crystal's lattice planes lie up to 11.2 Å apart, so each k-point near a band edge was put on a line of 12 across the zone, at right angles to those planes. As a check, the sums were repeated with lines of half as many, and with a Fourier series that is smoother from one line to the next, each time with other random shifts. That changes the given tables of Seebeck coefficients and conductivities by 2% or less, with a coefficient's size taken as at least 86 μV/K and at most 500. Any that it changes by over 5%, or doesn't give, is null, as is an axis's coefficient wherever its conductivity is. So is any mass or power factor that rests on one, or itself changes by over 10%, or whose best doping isn't settled.", "The undoped values hang on the gap, and the coefficient above all on the assumption that electrons and holes have the same relaxation time. At 900 K they hold only for a perfect crystal, since a real one's defects can outnumber so few carriers. At 300 and 600 K so few carriers cross the gap that they aren't given.", "The values without an axis are for grains of all orientations side by side. In so low a symmetry the axes are the conductivity's principal ones, which are found anew at each doping and temperature. It can conduct under 5% as well along the third as it does at best, so the coefficient there is of little use."]}, "run_times": {"this_property": ["r²SCAN+SOC single point with band energies, 2 runs (28 atoms, 24 k-points): 24 s (bands at 40 k-points) and 26 s (bands at 44 k-points) on 16 vCPUs (AMD EPYC).", "r²SCAN+SOC single point with band energies (28 atoms, 24 k-points, bands at 116 k-points): 48 s on 16 vCPUs (Intel Xeon).", "BoltzTraP2, band interpolation and Boltzmann transport, 3 runs (28 atoms, 10 bands): from 14 s (88 irreducible k-points) to 17 s (154 irreducible k-points) on 4 vCPUs (AMD EPYC), summing to 47 s.", "BoltzTraP2, band interpolation and search for valleys (28 atoms, 10 bands, 44 irreducible k-points): 2 s on 4 vCPUs (Intel Xeon).", "Together these used 29 vCPU-minutes."]}}